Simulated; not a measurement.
{"formula": "KZn2Ge2", "space_group": "I4/mmm", "property": "plasma frequency and Fermi velocity", "method": {"name": "r²SCAN", "program": "The DFT code and BoltzTraP2 26.3.1", "known_error": "In our tests on 28 metals, its plasma frequencies missed the measured ones by 13% in the median and were mostly too high, most of all in the magnets Fe and FeSn, at 1.7 and 2.6 times the measured."}, "notes": ["BoltzTraP2 interpolated the bands from 444 irreducible k-points. The sums over the Fermi surface are at 300 K, without spin–orbit coupling. The plasma frequency is Drude's, unscreened. All electrons are taken to have one mean free path λ, which isn't calculated. Correlations that make electrons heavier are left out."], "values": {"plasma_frequency_eV": 4.61, "rms_fermi_velocity_1e5_m_per_s": 8.38, "resistivity_times_mean_free_path_1e-16_ohm_m2": 19.9, "lowest_plasma_frequency_eV": 4.06, "highest_plasma_frequency_eV": 4.86, "resistivity_times_mean_free_path_along_best_axis_1e-16_ohm_m2": 17.9, "resistivity_times_mean_free_path_along_worst_axis_1e-16_ohm_m2": 25.6}, "structure": {"cell": {"a": 4.366, "c": 10.703}, "sites": [["K", "2a", 0, 0, 0], ["Zn", "4d", 0, 0.5, 0.25], ["Ge", "4e", 0, 0, 0.3812]], "relaxed_in": "r²SCAN", "starting_structure": "a calculated one from the Alexandria database"}, "ground_state": {"method": "r²SCAN", "program": "dft", "energy_above_hull_meV_per_atom": 41, "magnetic_order": "none"}, "notes_on_the_results": {"notes": ["The plasma frequency is 4.86 eV in the ab plane and 4.06 along c, with a root mean square of 4.61. On their own k-mesh, these sums have 0.24 states per eV and atom at the Fermi level.", "The resistivity times λ is 17.9 × 10⁻¹⁶ Ω m² in the ab plane and 25.6 along c, with a harmonic mean of 19.9."]}, "run_times": {"this_property": ["r²SCAN single point with band energies, 4 runs (5 atoms, 512 k-points): from 16 s (bands at 89 k-points) to 70 s (bands at 320 k-points) on 4 vCPUs (Intel Xeon), summing to 2.5 min.", "r²SCAN single point with band energies (5 atoms, 512 k-points, bands at 444 k-points): 7 s on 16 vCPUs (Intel Xeon).", "BoltzTraP2, band interpolation and Boltzmann transport, 3 runs (5 atoms, 3 bands): from 12 s (89 irreducible k-points) to 14 s (444 irreducible k-points) on 4 vCPUs (Intel Xeon), summing to 39 s.", "Together these used 14 vCPU-minutes."]}}